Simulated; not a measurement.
{"formula": "CaNb2O4", "space_group": "Pbcm", "property": "relaxed structure and formation energy", "method": {"name": "r²SCAN", "program": "dft", "known_error": "On oxides and halides in our tests, it missed measured formation enthalpies by 0.07 eV per atom and volumes by 1% on average. Its competing phases and elements may have used one too. Put on one zero, their energies agreed within 0.13 meV per atom in nine of ten, but about one magnetic run in fifty ended in another state."}, "notes": ["A learned potential took the relaxation's first steps, and DFT finished it. No distortion of lower symmetry was looked for, except any that an order of spins or orbitals brings, so the crystal may be unstable against one.", "The hull is built from a list of measured and predicted phases of these elements, in the same method. Most of those were relaxed by a learned potential and then loosely by DFT, which in a few left the potential's cell as it was.", "In our tests the cohesive energies of 22 transition metals missed by 0.4 eV per atom on average, and a compound carries its elements' errors in proportion.", "A label such as Nb1 counts that element's sites, in the structure's order.", "The formation energy is relative to fcc Ca, bcc Nb and O₂ molecules.", "Our list of phases has no other structure of this formula, so none was compared.", "The gap in r²SCAN is typically 20 to 30% too narrow, by our tests."], "values": {"formation_energy_eV_per_atom": -2.928, "energy_above_hull_meV_per_atom": 0, "cohesive_energy_eV_per_atom": 6.69, "band_gap_eV": 1.52, "gap_is_direct": false, "least_direct_gap_eV": 1.78, "density_g_per_cm3": 5.47, "volume_Å3_per_atom": 12.56, "magnetic_order": "none", "dimensions_of_bonding": 3, "is_polar": false, "nearest_neighbours_Å": {"Nb–O": 2.11, "Ca–O": 2.27}, "neighbours": {"Ca": "6 O at 2.27 to 2.43 Å [CaO₆ trigonal prism]", "Nb1": "6 O (4 at 2.12 and 2 at 2.16 Å) and 6 Nb (2 at 2.91, 2 at 2.92 and 2 at 2.94 Å) [NbO₆ trigonal prism]", "Nb2": "6 O (2 at 2.11, 2 at 2.14 and 2 at 2.16 Å) and 6 Nb (2 at 2.91, 2 at 2.92 and 2 at 2.94 Å) [NbO₆ trigonal prism]", "O1": "3 Nb (1 at 2.11 and 2 at 2.12 Å) and 1 Ca at 2.30 Å", "O2": "3 Nb (1 at 2.11 and 2 at 2.12 Å) and 1 Ca at 2.27 Å", "O3": "3 Nb (1 at 2.14 and 2 at 2.16 Å) and 2 Ca at 2.37 and 2.43 Å"}, "shortest_distances_of_other_pairs_Å": {"Ca–Nb": 3.07, "Ca–Ca": 3.51}, "lowest_mixture_of_other_formulas": [{"formula": "CaNb3O6", "space_group": "Immm", "share_of_atoms": 0.667, "formation_energy_eV_per_atom": -2.882, "structure_is_from": "OQMD"}, {"formula": "Ca4Nb2O9", "space_group": "P2_1/c", "share_of_atoms": 0.286, "formation_energy_eV_per_atom": -3.243, "structure_is_from": "the Materials Project"}, {"formula": "Nb", "share_of_atoms": 0.048}], "energy_above_that_mixture_meV_per_atom": -80}, "measured": ["Measured at an unlisted temperature: a = 5.054 Å, b = 11.904 Å and c = 5.839 Å (Journal of Solid State Chemistry 147, 671, 1999; COD 1521468). The relaxed volume is 0.1% larger. In the measured cell, the relaxed fractional coordinates put every atom within 0.01 Å of its measured place.", "Measured: volume 12.55 Å³/atom (diffraction)."], "structure": {"cell": {"a": 5.058, "b": 11.898, "c": 5.844}, "sites": [["Ca", "4d", 0.1915, 0.0037, 0.25], ["Nb", "4c", 0.3439, 0.25, 0], ["Nb", "4d", 0.1597, 0.7464, 0.25], ["O", "4d", 0.4861, 0.8565, 0.25], ["O", "4d", 0.4941, 0.6402, 0.25], ["O", "8e", 0.0074, 0.1379, 0.5043]], "relaxed_in": "r²SCAN", "before_relaxation": {"source": "a measured one from the Crystallography Open Database", "space_group": "Pbcm", "cell": {"a": 5.054, "b": 11.904, "c": 5.839}, "sites": [["Ca", "4d", 0.1926, 0.0035, 0.25], ["Nb", "4c", 0.3443, 0.25, 0], ["Nb", "4d", 0.1591, 0.7462, 0.25], ["O", "4d", 0.486, 0.8563, 0.25], ["O", "4d", 0.4925, 0.6403, 0.25], ["O", "8e", 0.0071, 0.1381, 0.5058]]}}, "notes_on_the_results": {"notes": ["Through its 6 O, Ca shares a face with 1 Nb, edges with 2 Ca and 3 Nb, and corners with 9 Nb. Through its 6 O, Nb1 shares edges with 2 Ca and 6 Nb, and corners with 4 Ca. Through its 6 O, Nb2 shares a face with 1 Ca, edges with 1 Ca and 6 Nb, and corners with 5 Ca.", "The relaxed crystal is itself among the listed phases, one from the Materials Project, and the Materials Project or the COD lists a sample in its space group.", "No moments survive from a start with parallel spins.", "The band gap is indirect, from Γ to a point near k = (0, 0, 0.33). The least direct gap lies at a point near k = (0, 0, 0.08). Here k is in the reciprocal axes of the conventional cell."]}, "run_times": {"relaxation_and_ground_state": ["r²SCAN single point, 2 runs (28 atoms): 17 s (24 k-points, spin-polarised) and 28 s (120 k-points) on 4 vCPUs (AMD EPYC).", "r²SCAN relaxation (28 atoms, 24 k-points, 5 steps): 32 s on 4 vCPUs (Intel Xeon Platinum 8488C).", "r²SCAN single point with band energies, 2 runs (28 atoms, 24 k-points): 9 s (bands at 22 k-points) and 13 s (bands at 57 k-points) on 16 vCPUs (AMD EPYC).", "r²SCAN single point with band energies (28 atoms, 24 k-points, bands at 8 k-points): 20 s on 4 vCPUs (AMD EPYC).", "Together these used 12 vCPU-minutes."]}}